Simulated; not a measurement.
{"formula": "Y2O3", "space_group": "C2/m", "property": "Bader charges", "method": {"name": "r²SCAN, with Bader's analysis of the density", "program": "our DFT code", "known_error": "In our tests on over 100 crystals, our DFT code's and VASP's mean charges of an element differed by 0.01 e in the median, and by about 0.3 e at most, in perchlorates, where our DFT code's match a calculation with all the electrons."}, "notes": ["Sites are numbered by element in the order of the structure's list, and are given only where an element's atoms differ by 0.05 e or more.", "A Bader charge is not an oxidation state: in a salt it's usually smaller, and in an alloy it also counts how the atoms share the space.", "Our own script averages the atoms' charges, and gives any maximum of the density on a bond between two like atoms of a non-metal or metalloid to those atoms.", "The remaining notes are on the crystal's structure and ground state.", "A real form can lie above another if it is made at high pressure or temperature. DFT can also misrank two forms, as r²SCAN puts rutile above anatase, and hcp Co above bcc.", "The gap in r²SCAN is typically 20 to 30% too narrow, by our tests."], "caution": "The crystal's structure or ground state is in some doubt; see the notes after the results.", "values": {"mean_charges_e": {"Y": 2.2, "O": -1.47}, "charges_of_unlike_sites_e": {"O1": -1.51, "O2": -1.46, "O3": -1.46, "O4": -1.45, "O5": -1.48}, "mean_basin_volumes_Å3": {"Y": 12.5, "O": 14.6}}, "structure": {"cell": {"a": 13.947, "b": 3.489, "c": 8.613, "beta": 100.2}, "sites": [["Y", "4i", 0.1353, 0, 0.4875], ["Y", "4i", 0.1906, 0, 0.137], ["Y", "4i", 0.4671, 0, 0.1866], ["O", "2a", 0, 0, 0], ["O", "4i", 0.0291, 0, 0.6569], ["O", "4i", 0.2934, 0, 0.3767], ["O", "4i", 0.3254, 0, 0.0302], ["O", "4i", 0.3724, 0, 0.7177]], "relaxed_in": "r²SCAN", "starting_structure": "a calculated one from the Materials Project"}, "ground_state": {"method": "r²SCAN", "program": "our DFT code", "energy_above_hull_meV_per_atom": 34, "magnetic_order": "none"}, "notes_on_the_results": {"notes": ["The remaining notes are on the crystal's structure and ground state.", "The crystal lies 34 meV per atom above another structure of this formula, a measured one (COD 1513300) in space group Ia-3."]}, "run_times": {"this_property": ["Our DFT code, r²SCAN single point with Bader charges (15 atoms, 225 k-points): 7 s on 16 vCPUs (AMD EPYC)."]}}